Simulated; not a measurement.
{"formula": "Sr4Sn3VO12", "space_group": "Fmmm", "property": "magnetic ground state among collinear orders", "method": {"name": "r²SCAN+U (U = 1 eV on V)", "program": "dft", "known_error": "On oxides and halides with a U in our tests, it told rightly whether a magnet has a net moment or is an antiferromagnet in 158 of 184, missed measured ordered moments by 0.3 μB on average, and gave an order to 10 of 11 that really have none. Its competing phases and elements may have used any of our builds. Put on one zero, their energies agreed within 0.13 meV per atom in nine of ten, but about one magnetic run in fifty ended in another state."}, "notes": ["The moments are spins alone, and a site's is that within a sphere whose radius is about 0.4 of its atom's shortest bond.", "The values with spin–orbit coupling rest on a further run, with no atom moved and the spins started along c. All the others leave it out.", "A U can give moments to a compound with one d electron that really has none, as it does the metal SrVO₃, and VO₂, whose ions really pair.", "With a U, an order of the d orbitals can distort a crystal far more than it really does."], "caution": "Some of these results are doubtful; see the notes after them.", "structure": {"cell": {"a": 8.051, "b": 11.305, "c": 11.353}, "sites": [["Sr", "8d", 0.25, 0, 0.25], ["Sr", "8e", 0.25, 0.25, 0], ["Sn", "4a", 0, 0, 0], ["Sn", "8c", 0, 0.25, 0.25], ["V", "4b", 0, 0, 0.5], ["O", "8f", 0.25, 0.25, 0.25], ["O", "8g", 0.2548, 0, 0], ["O", "16m", 0, 0.1199, 0.3782], ["O", "16m", 0, 0.1257, 0.125]], "relaxed_in": "r²SCAN+U (U = 1 eV on V)", "starting_structure": "a calculated one from the Alexandria database"}, "values": {"magnetic_order": "ferromagnetic", "kind_of_order_is_decided_in_this_method": false, "net_moment_μB_per_formula_unit": 1.0, "magnetisation_T": 0.045, "site_moments_μB": {"V": 0.82}, "with_spin_orbit": {"sizes_of_spin_moments_μB": {"V": 0.82}, "net_spin_moment_μB_per_formula_unit": 1.0}, "without_it_on_the_same_k_points": {"sizes_of_spin_moments_μB": {"V": 0.82}, "net_spin_moment_μB_per_formula_unit": 1.0}, "list_of_orders": [{"order": "spins opposed in half of the V–V pairs at 6.94 Å and half at 6.96 Å", "energy_meV_per_magnetic_atom": -0.1}, {"order": "spins opposed in all of the V–V pairs at 6.94 Å and none at 6.96 Å", "energy_meV_per_magnetic_atom": 0.0}, {"order": "parallel spins", "energy_meV_per_magnetic_atom": 0}, {"order": "spins opposed in none of the V–V pairs at 6.94 Å and all at 6.96 Å", "energy_meV_per_magnetic_atom": 0.0}]}, "ground_state": {"method": "r²SCAN+U", "program": "dft", "energy_above_hull_meV_per_atom": 54}, "notes_on_the_results": {"notes": ["By their coarse meshes of k-points, the list's energies can be several meV off.", "The lowest orders that were compared lie within 1 meV per magnetic atom of each other, so in this method the crystal would order only below about 10 K, if at all, unless other pairs of spins couple more strongly.", "The crystal's structure is within 0.1 Å of space group Im-3m.", "The crystal's relaxation began in space group Im-3m with 20 atoms in the primitive cell, and didn't keep that symmetry.", "The magnetic order is undecided, since the lowest states are too close to rank with confidence. One of them has opposed spins and no net moment, and the values are for another.", "No state is clearly lower than this one, of those found from six collinear starts. The list's distances and energies, per V, are from rougher runs with fewer k-points, on the structure relaxed from parallel spins. With the full k-points, and relaxed only where that promised a gain, the best other state lies 0.1 meV per V lower. That is so slight that parallel spins are shown by convention. The gap depends on the order: in r²SCAN+U and on the same k-points, another state, with opposed spins and no net moment, has a gap that is 0.15 eV wider. The list leaves out further states, from 0.0 up.", "The electrons with a U may settle in several states, and this is the lowest that a search found in this cell. The orbitals with a U have less symmetry than the starting structure, and the atoms were free to follow. A run that starts from free atoms' orbitals, with high parallel spins, ends instead in a metal. That lies 21 meV per atom above the lowest state that a search of the orbitals finds, with both on a starting guess that a learned potential had relaxed and DFT hadn't."]}}